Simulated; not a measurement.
{"formula": "Mn3CrP6Te2O24", "space_group": "P1", "property": "magnetic ground state among collinear orders", "method": {"name": "r²SCAN+U (U = 1.7 eV on Mn and 1 eV on Cr)", "program": "dft", "known_error": "On oxides and halides with a U in our tests, it told rightly whether a magnet has a net moment or is an antiferromagnet in 158 of 184, missed measured ordered moments by 0.3 μB on average, and gave an order to 10 of 11 that really have none. Its competing phases and elements may have used any of our builds. Put on one zero, their energies agreed within 0.13 meV per atom in nine of ten, but about one magnetic run in fifty ended in another state."}, "notes": ["The moments are spins alone, and a site's is that within a sphere whose radius is about 0.4 of its atom's shortest bond.", "A label such as Mn1 counts that element's sites, in the structure's order.", "The values with spin–orbit coupling rest on a further run, with no atom moved and the spins started along c. All the others leave it out.", "In our tests on oxides, the gap in r²SCAN with a U missed measured ones by 0.5 eV on average, and was about as often too wide as too narrow.", "With a U, an order of the d orbitals can distort a crystal far more than it really does."], "caution": "Some of these results are doubtful; see the notes after them.", "values": {"magnetic_order": "antiferromagnetic", "kind_of_order_is_decided_in_this_method": false, "net_moment_μB_per_formula_unit": 0.0, "site_moments_μB": {"Mn1": [4.05, -4.05], "Mn3": [4.14, -4.14], "Mn2": [3.34, -3.34], "Cr": [2.38, -2.38], "O6": [0.03, -0.03], "O1": [0.04, -0.04]}, "with_spin_orbit": {"sizes_of_spin_moments_μB": {"Mn": {"from": 3.34, "to": 4.14}, "Cr": 2.38}}, "without_it_on_the_same_k_points": {"sizes_of_spin_moments_μB": {"Mn": {"from": 3.34, "to": 4.14}, "Cr": 2.38}}, "list_of_orders": [{"order": "the ground state's order (spins opposed in all of the Mn1–Mn3 pairs at 3.30 Å, all of the Cr–Mn1 pairs at 3.78 Å, all of the Mn2–Mn3 pairs at 4.20 Å, none of the Cr–Mn2 pairs at 4.59 Å and none of the Mn2–Mn3 pairs at 4.73 Å)", "energy_meV_per_magnetic_atom": -1.9}, {"order": "spins opposed in all of the Mn1–Mn3 pairs at 3.30 Å, none of the Cr–Mn1 pairs at 3.78 Å, all of the Mn2–Mn3 pairs at 4.20 Å, none of the Cr–Mn2 pairs at 4.59 Å and all of the Mn2–Mn3 pairs at 4.73 Å", "energy_meV_per_magnetic_atom": -1.4}, {"order": "spins opposed in all of the Mn1–Mn3 pairs at 3.30 Å, all of the Cr–Mn1 pairs at 3.78 Å, none of the Mn2–Mn3 pairs at 4.20 Å, none of the Cr–Mn2 pairs at 4.59 Å and all of the Mn2–Mn3 pairs at 4.73 Å", "energy_meV_per_magnetic_atom": -1.4}, {"order": "parallel spins", "energy_meV_per_magnetic_atom": 0}, {"order": "Cr opposed to Mn (spins opposed in none of the Mn1–Mn3 pairs at 3.30 Å, all of the Cr–Mn1 pairs at 3.78 Å, none of the Mn2–Mn3 pairs at 4.20 Å, all of the Cr–Mn2 pairs at 4.59 Å and none of the Mn2–Mn3 pairs at 4.73 Å)", "energy_meV_per_magnetic_atom": 2.4}]}, "structure": {"cell": {"a": 7.878, "b": 8.14, "c": 9.276, "alpha": 93.84, "beta": 112.7, "gamma": 117.59}, "sites": [["Mn", "1a", 0, 0, 0], ["Mn", "1a", 0.1422, 0.4571, 0.6102], ["Mn", "1a", 0.8289, 0.7527, 0.6255], ["Cr", "1a", 0.7572, 0.2917, 0.0505], ["P", "1a", 0.2471, 0.6681, 0.3544], ["P", "1a", 0.3036, 0.8987, 0.911], ["P", "1a", 0.6099, 0.5228, 0.7986], ["P", "1a", 0.6771, 0.3982, 0.3426], ["P", "1a", 0.8677, 0.1776, 0.7585], ["P", "1a", 0.9239, 0.0739, 0.2959], ["Te", "1a", 0.3963, 0.1274, 0.5091], ["Te", "1a", 0.4785, 0.6482, 0.153], ["O", "1a", 0.0191, 0.1647, 0.4759], ["O", "1a", 0.0699, 0.5028, 0.2013], ["O", "1a", 0.1037, 0.1036, 0.2519], ["O", "1a", 0.119, 0.7676, 0.7403], ["O", "1a", 0.2089, 0.8343, 0.3804], ["O", "1a", 0.2342, 0.9521, 0.0274], ["O", "1a", 0.3161, 0.6069, 0.5088], ["O", "1a", 0.3803, 0.4543, 0.7733], ["O", "1a", 0.4025, 0.77, 0.9884], ["O", "1a", 0.4553, 0.7725, 0.3227], ["O", "1a", 0.4769, 0.0718, 0.8906], ["O", "1a", 0.5258, 0.202, 0.3676], ["O", "1a", 0.6005, 0.4263, 0.6405], ["O", "1a", 0.6192, 0.0728, 0.63], ["O", "1a", 0.621, 0.3621, 0.1638], ["O", "1a", 0.6271, 0.5537, 0.3831], ["O", "1a", 0.7341, 0.4783, 0.942], ["O", "1a", 0.7366, 0.7403, 0.8194], ["O", "1a", 0.7711, 0.1242, 0.1848], ["O", "1a", 0.7811, 0.8385, 0.2539], ["O", "1a", 0.8898, 0.204, 0.933], ["O", "1a", 0.9114, 0.47, 0.4546], ["O", "1a", 0.9436, 0.0413, 0.7379], ["O", "1a", 0.9946, 0.3736, 0.7372]], "relaxed_in": "r²SCAN+U (U = 1.7 eV on Mn and 1 eV on Cr)", "starting_structure": "a calculated one from the Materials Project"}, "ground_state": {"method": "r²SCAN+U", "program": "dft", "energy_above_hull_meV_per_atom": 54}, "notes_on_the_results": {"notes": ["By their coarse meshes of k-points, the list's energies can be several meV off.", "The crystal's relaxation began in space group R3 with 36 atoms in the primitive cell, and didn't keep that symmetry.", "The magnetic order is undecided, since the lowest states are too close to rank with confidence. One of them has a net moment of 7.0 μB per formula unit, and the values are for another. Spins are opposed in all of the Mn1–Mn3 pairs at 3.30 Å and in all of the Cr–Mn1 pairs at 3.78 Å.", "This is the lowest state found from 57 collinear starts. The list's distances and energies, per Mn or Cr atom, are from rougher runs with fewer k-points, on one structure close to the final one. With the two compared states relaxed and with the full k-points, this state lies 1.9 meV per Mn or Cr atom below parallel spins. The gap depends on the order: in r²SCAN+U, though on other k-points, another state, with a net moment of 7.0 μB per formula unit, has a gap that is about 0.1 eV narrower. With the full k-points, and relaxed, the order of another kind that might have come closest (at −1.4 in the rougher runs) lies 0.5 meV per Mn or Cr atom above this state. The list leaves out further states.", "Parallel spins end 508 meV per Mn or Cr atom lower from a later start than from their first one, which may come from another structure, other moments or another filling of the orbitals.", "The electrons with a U may settle in several states, and this is the lowest that a search found in this cell. The orbitals with a U have less symmetry than the starting structure, and the atoms were free to follow."]}}